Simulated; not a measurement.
{"material": "amorphous Ho₀.₇Si₀.₃O₁.₆₅ on GaN", "family": "amorphous insulators on GaN and silicon carbide", "design": {"channel": "GaN", "host": "Ho", "guest": "Si", "share": 0.3, "nitrogen": 0}, "what": "one periodic stack of amorphous Ho₀.₇Si₀.₃O₁.₆₅ and GaN(0001), with two interfaces", "formula": "Ga120Ho28H18N120O75Si12", "method": "Quenched from the melt with the learned potential PET-MAD, and partly relaxed in r²SCAN (our DFT code) with the channel's inner planes held. The barriers use this stack's line-up, HSE06 edges for the channel, and dielectric-dependent PBE0 edges for the vibrating glass. The channel is two mirrored halves, whose backs are capped with hydrogen and face each other across a gap.", "check_against_measurements": {"summary": "Barriers for holes were compared with 18 photoemission values from three groups, mostly of simple oxides on GaN. A change of insulator within one group's values was 0.63 eV off, against 1.03 eV for predicting no change, but among the metal oxides alone it was hardly better than predicting no change. Barriers for electrons failed the same check (1.6 eV off, no better than no change), and oxynitrides, the interface's own dipole and the other properties are unchecked.", "properties": {"barrier for holes": {"bar": "missed, with an error in a change of 0.63 eV, where 0.5 was allowed and predicting no change gives 1.03", "least_change_taken_as_resolved": "0.65 eV"}}, "failed": {"barrier for electrons": "an error in a change of 1.63 eV, against a bar of 0.50 and 1.60 for predicting no change"}}, "known_limit": "Against 12 measured cases on GaN and SiC, ten of this method's conduction edges were within about 0.8 eV, as often high as low. MgO's was about 3 eV too low, and that of an oxide of Al and Ti 1.5 eV too high. So a change in the barrier for electrons between insulators was no better than predicting none. Where our DFT code holds a lanthanide's 4f shell in the core, it uses pslibrary's PAW files with an added f projector. That projector was set by agreement with VASP, so a repeat in VASP isn't wholly independent.", "caveats": ["The learned potential treated Ho as Y. DFT has Ho with its 4f shell in the core, so the edges leave out any 4f levels.", "By our own rule, a cell is partly crystallised if its cations' strongest Bragg peak is over half a perfect crystal's. Glassy ones have 0.15 to 0.4 of it, and some lie between.", "The hybrid's gaps of these glasses can miss those of real films by about 2 eV either way. Silica's is 9.9 eV against a measured 8.9 (Afanas'ev and Stesmans, 2000), and MgO's barriers on GaN are 2.3 eV for holes and 0.1 for electrons, against a measured 1.2 and 2.8 (Supardan and colleagues, 2019)."], "quench_ps": 13.8, "partly_crystallised": false, "strongest_bragg_peak_of_the_cations": 0.339, "barriers_ev": {"electrons": 2.011, "holes": 1.203}, "r2scan_gap_at_one_k_point_ev": 1.962, "largest_force_left_ev_angstrom": 0.658, "structure_from_learned_potential": {"lattice_angstrom": [[9.567, 5.524, 0.0], [-9.567, 5.524, 0.0], [0.0, 0.0, 46.817]], "sites_fractional": [["Ga", 0.0019, 0.4969, 0.6004], ["Ga", 0.1604, 0.8345, 0.6027], ["Ga", 0.9998, 0.9988, 0.5975], ["Ga", 0.1668, 0.3332, 0.5982], ["Ga", 0.3295, 0.6679, 0.6028], ["Ga", 0.3399, 0.1635, 0.5949], ["Ga", 0.4993, 0.4992, 0.597], ["Ga", 0.6669, 0.831, 0.5979], ["Ga", 0.499, 0.9977, 0.6006], ["Ga", 0.6689, 0.3338, 0.5979], ["Ga", 0.8308, 0.6655, 0.6024], ["Ga", 0.8319, 0.1655, 0.5975], ["N", 0.1651, 0.669, 0.5874], ["N", 0.3309, 0.9914, 0.5853], ["N", 0.17, 0.1654, 0.5855], ["N", 0.3325, 0.5045, 0.5857], ["N", 0.4981, 0.8314, 0.5874], ["N", 0.5038, 0.3346, 0.5836], ["N", 0.6683, 0.6662, 0.5853], ["N", 0.8326, 0.9982, 0.584], ["N", 0.6632, 0.1634, 0.5853], ["N", 0.8356, 0.5012, 0.5867], ["N", 0.9956, 0.8295, 0.5863], ["N", 0.9996, 0.331, 0.585], ["Ga", 0.1669, 0.6675, 0.5452], ["Ga", 0.3325, 0.997, 0.5438], ["Ga", 0.1667, 0.1666, 0.5435], ["Ga", 0.3332, 0.5017, 0.5441], ["Ga", 0.499, 0.8326, 0.5446], ["Ga", 0.5012, 0.3341, 0.5427], ["Ga", 0.6681, 0.6669, 0.5439], ["Ga", 0.8332, 0.9996, 0.5431], ["Ga", 0.6656, 0.1658, 0.5437], ["Ga", 0.8343, 0.501, 0.5446], ["Ga", 0.9996, 0.8318, 0.5445], ["Ga", 0.9999, 0.3336, 0.5436], ["N", 0.0, 0.5, 0.5302], ["N", 0.1667, 0.8333, 0.5302], ["N", 0.0, 0.0, 0.5302], ["N", 0.1667, 0.3333, 0.5302], ["N", 0.3333, 0.6667, 0.5302], ["N", 0.3333, 0.1667, 0.5302], ["N", 0.5, 0.5, 0.5302], ["N", 0.6667, 0.8333, 0.5302], ["N", 0.5, 0.0, 0.5302], ["N", 0.6667, 0.3333, 0.5302], ["N", 0.8333, 0.6667, 0.5302], ["N", 0.8333, 0.1667, 0.5302], ["Ga", 0.0, 0.5, 0.4884], ["Ga", 0.1667, 0.8333, 0.4884], ["Ga", 0.0, 0.0, 0.4884], ["Ga", 0.1667, 0.3333, 0.4884], ["Ga", 0.3333, 0.6667, 0.4884], ["Ga", 0.3333, 0.1667, 0.4884], ["Ga", 0.5, 0.5, 0.4884], ["Ga", 0.6667, 0.8333, 0.4884], ["Ga", 0.5, 0.0, 0.4884], ["Ga", 0.6667, 0.3333, 0.4884], ["Ga", 0.8333, 0.6667, 0.4884], ["Ga", 0.8333, 0.1667, 0.4884], ["N", 0.1667, 0.6667, 0.4747], ["N", 0.3333, 1.0, 0.4747], ["N", 0.1667, 0.1667, 0.4747], ["N", 0.3333, 0.5, 0.4747], ["N", 0.5, 0.8333, 0.4747], ["N", 0.5, 0.3333, 0.4747], ["N", 0.6667, 0.6667, 0.4747], ["N", 0.8333, 1.0, 0.4747], ["N", 0.6667, 0.1667, 0.4747], ["N", 0.8333, 0.5, 0.4747], ["N", 0.0, 0.8333, 0.4747], ["N", 1.0, 0.3333, 0.4747], ["Ga", 0.1667, 0.6667, 0.4329], ["Ga", 0.3333, 1.0, 0.4329], ["Ga", 0.1667, 0.1667, 0.4329], ["Ga", 0.3333, 0.5, 0.4329], ["Ga", 0.5, 0.8333, 0.4329], ["Ga", 0.5, 0.3333, 0.4329], ["Ga", 0.6667, 0.6667, 0.4329], ["Ga", 0.8333, 1.0, 0.4329], ["Ga", 0.6667, 0.1667, 0.4329], ["Ga", 0.8333, 0.5, 0.4329], ["Ga", 0.0, 0.8333, 0.4329], ["Ga", 1.0, 0.3333, 0.4329], ["N", 0.0, 0.5, 0.4192], ["N", 0.1667, 0.8333, 0.4192], ["N", 0.0, 0.0, 0.4192], ["N", 0.1667, 0.3333, 0.4192], ["N", 0.3333, 0.6667, 0.4192], ["N", 0.3333, 0.1667, 0.4192], ["N", 0.5, 0.5, 0.4192], ["N", 0.6667, 0.8333, 0.4192], ["N", 0.5, 0.0, 0.4192], ["N", 0.6667, 0.3333, 0.4192], ["N", 0.8333, 0.6667, 0.4192], ["N", 0.8333, 0.1667, 0.4192], ["Ga", 0.0, 0.5, 0.3774], ["Ga", 0.1667, 0.8333, 0.3774], ["Ga", 0.0, 0.0, 0.3774], ["Ga", 0.1667, 0.3333, 0.3774], ["Ga", 0.3333, 0.6667, 0.3774], ["Ga", 0.3333, 0.1667, 0.3774], ["Ga", 0.5, 0.5, 0.3774], ["Ga", 0.6667, 0.8333, 0.3774], ["Ga", 0.5, 0.0, 0.3774], ["Ga", 0.6667, 0.3333, 0.3774], ["Ga", 0.8333, 0.6667, 0.3774], ["Ga", 0.8333, 0.1667, 0.3774], ["N", 0.1667, 0.6667, 0.3637], ["N", 0.3333, 1.0, 0.3637], ["N", 0.1667, 0.1667, 0.3637], ["N", 0.3333, 0.5, 0.3637], ["N", 0.5, 0.8333, 0.3637], ["N", 0.5, 0.3333, 0.3637], ["N", 0.6667, 0.6667, 0.3637], ["N", 0.8333, 1.0, 0.3637], ["N", 0.6667, 0.1667, 0.3637], ["N", 0.8333, 0.5, 0.3637], ["N", 0.0, 0.8333, 0.3637], ["N", 1.0, 0.3333, 0.3637], ["H", 0.3333, 1.0, 0.3419], ["H", 0.1667, 0.1667, 0.3419], ["H", 0.3333, 0.5, 0.3419], ["H", 0.5, 0.8333, 0.3419], ["H", 0.6667, 0.6667, 0.3419], ["H", 0.6667, 0.1667, 0.3419], ["H", 0.8333, 0.5, 0.3419], ["H", 0.0, 0.8333, 0.3419], ["H", 1.0, 0.3333, 0.3419], ["Ga", 0.0076, 0.4996, 0.9989], ["Ga", 0.1727, 0.8402, 0.001], ["Ga", 0.0054, 0.0012, 0.9992], ["Ga", 0.1693, 0.333, 0.0047], ["Ga", 0.3336, 0.6722, 0.9992], ["Ga", 0.3415, 0.1764, 0.0001], ["Ga", 0.4952, 0.5059, 0.9995], ["Ga", 0.6744, 0.8331, 0.9981], ["Ga", 0.5081, 0.0046, 0.9998], ["Ga", 0.6758, 0.3387, 0.0008], ["Ga", 0.8408, 0.6665, 0.9977], ["Ga", 0.8416, 0.1688, 0.0], ["N", 0.1691, 0.6711, 0.014], ["N", 0.3423, 0.0075, 0.0136], ["N", 0.1703, 0.1641, 0.0147], ["N", 0.3318, 0.5057, 0.0149], ["N", 0.5068, 0.8354, 0.0124], ["N", 0.5081, 0.3426, 0.0137], ["N", 0.6721, 0.6667, 0.0123], ["N", 0.8378, 0.0007, 0.0129], ["N", 0.675, 0.1698, 0.0133], ["N", 0.843, 0.5045, 0.0134], ["N", 0.0018, 0.8357, 0.0132], ["N", 0.001, 0.3333, 0.0151], ["Ga", 0.1669, 0.6668, 0.0553], ["Ga", 0.3347, 0.0012, 0.0553], ["Ga", 0.167, 0.165, 0.056], ["Ga", 0.3341, 0.5018, 0.056], ["Ga", 0.501, 0.8334, 0.0547], ["Ga", 0.5011, 0.3349, 0.0552], ["Ga", 0.6679, 0.6666, 0.0545], ["Ga", 0.8338, 0.9998, 0.055], ["Ga", 0.6678, 0.167, 0.0553], ["Ga", 0.8353, 0.5015, 0.055], ["Ga", 0.9997, 0.8333, 0.055], ["Ga", 0.9991, 0.3337, 0.0561], ["N", 0.0, 0.5, 0.0691], ["N", 0.1667, 0.8333, 0.0691], ["N", 0.0, 0.0, 0.0691], ["N", 0.1667, 0.3333, 0.0691], ["N", 0.3333, 0.6667, 0.0691], ["N", 0.3333, 0.1667, 0.0691], ["N", 0.5, 0.5, 0.0691], ["N", 0.6667, 0.8333, 0.0691], ["N", 0.5, 0.0, 0.0691], ["N", 0.6667, 0.3333, 0.0691], ["N", 0.8333, 0.6667, 0.0691], ["N", 0.8333, 0.1667, 0.0691], ["Ga", 0.0, 0.5, 0.1109], ["Ga", 0.1667, 0.8333, 0.1109], ["Ga", 0.0, 0.0, 0.1109], ["Ga", 0.1667, 0.3333, 0.1109], ["Ga", 0.3333, 0.6667, 0.1109], ["Ga", 0.3333, 0.1667, 0.1109], ["Ga", 0.5, 0.5, 0.1109], ["Ga", 0.6667, 0.8333, 0.1109], ["Ga", 0.5, 0.0, 0.1109], ["Ga", 0.6667, 0.3333, 0.1109], ["Ga", 0.8333, 0.6667, 0.1109], ["Ga", 0.8333, 0.1667, 0.1109], ["N", 0.1667, 0.6667, 0.1246], ["N", 0.3333, 1.0, 0.1246], ["N", 0.1667, 0.1667, 0.1246], ["N", 0.3333, 0.5, 0.1246], ["N", 0.5, 0.8333, 0.1246], ["N", 0.5, 0.3333, 0.1246], ["N", 0.6667, 0.6667, 0.1246], ["N", 0.8333, 1.0, 0.1246], ["N", 0.6667, 0.1667, 0.1246], ["N", 0.8333, 0.5, 0.1246], ["N", 0.0, 0.8333, 0.1246], ["N", 1.0, 0.3333, 0.1246], ["Ga", 0.1667, 0.6667, 0.1664], ["Ga", 0.3333, 1.0, 0.1664], ["Ga", 0.1667, 0.1667, 0.1664], ["Ga", 0.3333, 0.5, 0.1664], ["Ga", 0.5, 0.8333, 0.1664], ["Ga", 0.5, 0.3333, 0.1664], ["Ga", 0.6667, 0.6667, 0.1664], ["Ga", 0.8333, 1.0, 0.1664], ["Ga", 0.6667, 0.1667, 0.1664], ["Ga", 0.8333, 0.5, 0.1664], ["Ga", 0.0, 0.8333, 0.1664], ["Ga", 1.0, 0.3333, 0.1664], ["N", 0.0, 0.5, 0.1801], ["N", 0.1667, 0.8333, 0.1801], ["N", 0.0, 0.0, 0.1801], ["N", 0.1667, 0.3333, 0.1801], ["N", 0.3333, 0.6667, 0.1801], ["N", 0.3333, 0.1667, 0.1801], ["N", 0.5, 0.5, 0.1801], ["N", 0.6667, 0.8333, 0.1801], ["N", 0.5, 0.0, 0.1801], ["N", 0.6667, 0.3333, 0.1801], ["N", 0.8333, 0.6667, 0.1801], ["N", 0.8333, 0.1667, 0.1801], ["Ga", 0.0, 0.5, 0.2219], ["Ga", 0.1667, 0.8333, 0.2219], ["Ga", 0.0, 0.0, 0.2219], ["Ga", 0.1667, 0.3333, 0.2219], ["Ga", 0.3333, 0.6667, 0.2219], ["Ga", 0.3333, 0.1667, 0.2219], ["Ga", 0.5, 0.5, 0.2219], ["Ga", 0.6667, 0.8333, 0.2219], ["Ga", 0.5, 0.0, 0.2219], ["Ga", 0.6667, 0.3333, 0.2219], ["Ga", 0.8333, 0.6667, 0.2219], ["Ga", 0.8333, 0.1667, 0.2219], ["N", 0.1667, 0.6667, 0.2356], ["N", 0.3333, 1.0, 0.2356], ["N", 0.1667, 0.1667, 0.2356], ["N", 0.3333, 0.5, 0.2356], ["N", 0.5, 0.8333, 0.2356], ["N", 0.5, 0.3333, 0.2356], ["N", 0.6667, 0.6667, 0.2356], ["N", 0.8333, 1.0, 0.2356], ["N", 0.6667, 0.1667, 0.2356], ["N", 0.8333, 0.5, 0.2356], ["N", 0.0, 0.8333, 0.2356], ["N", 1.0, 0.3333, 0.2356], ["H", 0.3333, 1.0, 0.2574], ["H", 0.1667, 0.1667, 0.2574], ["H", 0.3333, 0.5, 0.2574], ["H", 0.5, 0.8333, 0.2574], ["H", 0.6667, 0.6667, 0.2574], ["H", 0.6667, 0.1667, 0.2574], ["H", 0.8333, 0.5, 0.2574], ["H", 0.0, 0.8333, 0.2574], ["H", 1.0, 0.3333, 0.2574], ["O", 0.7423, 0.2359, 0.8758], ["Ho", 0.5023, 0.1872, 0.8703], ["Si", 0.0214, 0.1742, 0.9487], ["O", 0.6832, 0.8962, 0.8206], ["Ho", 0.55, 0.3978, 0.9412], ["O", 0.6529, 0.5765, 0.9092], ["O", 0.4557, 0.5035, 0.9614], ["Ho", 0.2382, 0.7398, 0.7733], ["O", 0.6924, 0.8428, 0.6381], ["O", 0.3727, 0.8245, 0.7117], ["O", 0.0413, 0.5423, 0.7518], ["O", 0.1692, 0.8779, 0.7601], ["Ho", 0.1025, 0.8917, 0.8104], ["O", 0.3267, 0.6846, 0.9597], ["Si", 0.4035, 0.4414, 0.846], ["O", 0.118, 0.4095, 0.7147], ["O", 0.0135, 0.9945, 0.7831], ["Ho", 0.6966, 0.9963, 0.8686], ["O", 0.9215, 0.9207, 0.7276], ["O", 0.0045, 0.4787, 0.6392], ["O", 0.2694, 0.8381, 0.9093], ["O", 0.9987, 0.0195, 0.9575], ["Ho", 0.6281, 0.2745, 0.7227], ["Si", 0.7865, 0.291, 0.8432], ["O", 0.7283, 0.5348, 0.7851], ["O", 0.4833, 0.8847, 0.7618], ["Si", 0.889, 0.9332, 0.761], ["Ho", 0.2786, 0.8316, 0.6706], ["O", 0.6684, 0.3073, 0.6381], ["O", 0.0782, 0.6008, 0.6924], ["O", 0.6536, 0.306, 0.831], ["Ho", 0.1537, 0.1785, 0.8753], ["O", 0.6213, 0.0627, 0.719], ["O", 0.5342, 0.2232, 0.9144], ["O", 0.4121, 0.0624, 0.7389], ["O", 0.6211, 0.7217, 0.71], ["Si", 0.4685, 0.9525, 0.7318], ["O", 0.9337, 0.4337, 0.8371], ["O", 0.0208, 0.8051, 0.9013], ["O", 0.7111, 0.525, 0.6972], ["O", 0.1487, 0.8612, 0.6416], ["Ho", 0.0722, 0.6726, 0.9361], ["O", 0.0783, 0.2281, 0.9168], ["O", 0.6796, 0.2564, 0.7711], ["O", 0.4244, 0.612, 0.9076], ["O", 0.1218, 0.544, 0.9029], ["O", 0.5356, 0.5927, 0.8587], ["Ho", 0.6559, 0.0442, 0.7891], ["Ho", 0.5408, 0.3328, 0.7895], ["O", 0.846, 0.9983, 0.6805], ["Ho", 0.3369, 0.3048, 0.6582], ["O", 0.616, 0.0086, 0.909], ["Ho", 0.1482, 0.5483, 0.8586], ["Ho", 0.3524, 0.031, 0.9388], ["O", 0.4836, 0.9863, 0.8538], ["O", 0.0381, 0.4939, 0.9605], ["O", 0.9241, 0.0801, 0.8676], ["Si", 0.5221, 0.1732, 0.65], ["Ho", 0.5189, 0.8232, 0.9348], ["O", 0.1956, 0.9387, 0.7045], ["Ho", 0.7239, 0.9371, 0.7176], ["Ho", 0.855, 0.4997, 0.6663], ["O", 0.183, 0.3387, 0.637], ["Ho", 0.679, 0.6026, 0.7376], ["O", 0.5258, 0.0161, 0.9599], ["Ho", 0.8926, 0.4851, 0.7906], ["Ho", 0.0413, 0.9741, 0.6829], ["O", 0.8155, 0.034, 0.7621], ["Ho", 0.2696, 0.3295, 0.7243], ["Si", 0.8267, 0.9976, 0.6466], ["O", 0.8696, 0.6736, 0.958], ["O", 0.4598, 0.4567, 0.8133], ["Si", 0.1791, 0.8811, 0.8886], ["O", 0.8142, 0.1275, 0.6357], ["O", 0.23, 0.1392, 0.745], ["O", 0.7541, 0.7798, 0.769], ["O", 0.3807, 0.4698, 0.6882], ["O", 0.1962, 0.8362, 0.8554], ["O", 0.5004, 0.4886, 0.6355], ["Ho", 0.6831, 0.696, 0.8144], ["O", 0.6933, 0.3457, 0.9616], ["O", 0.5032, 0.2061, 0.6825], ["Si", 0.2395, 0.0045, 0.7368], ["O", 0.3637, 0.2026, 0.9613], ["O", 0.2455, 0.4139, 0.8524], ["O", 0.3286, 0.7126, 0.8351], ["O", 0.8125, 0.6455, 0.6419], ["O", 0.69, 0.8296, 0.9583], ["Si", 0.5689, 0.6407, 0.8928], ["Ho", 0.7144, 0.2008, 0.9319], ["O", 0.8881, 0.812, 0.8274], ["O", 0.0725, 0.6729, 0.8029], ["O", 0.3895, 0.1718, 0.6333], ["O", 0.6768, 0.8089, 0.8945], ["O", 0.5094, 0.385, 0.7449], ["O", 0.4933, 0.016, 0.6419], ["O", 0.7964, 0.1701, 0.8247], ["O", 0.9726, 0.0008, 0.6368], ["O", 0.1487, 0.3019, 0.9662], ["O", 0.8564, 0.3833, 0.7105], ["Ho", 0.8391, 0.8054, 0.9295], ["O", 0.2587, 0.052, 0.8908], ["Si", 0.0222, 0.4829, 0.719], ["Ho", 0.1815, 0.4879, 0.6664], ["Ho", 0.623, 0.6326, 0.6678], ["O", 0.3346, 0.9255, 0.8071], ["O", 0.874, 0.171, 0.9584], ["O", 0.4021, 0.3138, 0.8634], ["Si", 0.3461, 0.8652, 0.838], ["Ho", 0.232, 0.4859, 0.9364], ["O", 0.1777, 0.1854, 0.6895], ["Ho", 0.9261, 0.0349, 0.8236], ["O", 0.3148, 0.6824, 0.6428], ["O", 0.1803, 0.8601, 0.9623], ["O", 0.1383, 0.0788, 0.835]]}, "structure_after_r2scan": {"lattice_angstrom": [[9.567, 5.524, 0.0], [-9.567, 5.524, 0.0], [0.0, 0.0, 46.817]], "sites_fractional": [["Ga", 0.0032, 0.5052, 0.6024], ["Ga", 0.1646, 0.84, 0.6019], ["Ga", 0.0026, 0.0052, 0.5946], ["Ga", 0.1675, 0.3437, 0.5998], ["Ga", 0.3321, 0.676, 0.6026], ["Ga", 0.3405, 0.171, 0.5965], ["Ga", 0.5004, 0.5054, 0.5996], ["Ga", 0.6679, 0.8361, 0.5959], ["Ga", 0.5019, 0.0038, 0.5973], ["Ga", 0.6707, 0.3395, 0.599], ["Ga", 0.8389, 0.6732, 0.6033], ["Ga", 0.8343, 0.1714, 0.5982], ["N", 0.1661, 0.673, 0.5871], ["N", 0.3328, 0.0009, 0.585], ["N", 0.1736, 0.1766, 0.5859], ["N", 0.3356, 0.5108, 0.5864], ["N", 0.4994, 0.8358, 0.5859], ["N", 0.5057, 0.3415, 0.5852], ["N", 0.671, 0.6686, 0.5862], ["N", 0.8338, 0.005, 0.5832], ["N", 0.6683, 0.1726, 0.5853], ["N", 0.8368, 0.506, 0.5876], ["N", 0.9998, 0.8348, 0.5856], ["N", 0.0001, 0.3389, 0.586], ["Ga", 0.1667, 0.6676, 0.5451], ["Ga", 0.3319, 0.9985, 0.5436], ["Ga", 0.1682, 0.169, 0.5436], ["Ga", 0.3338, 0.5022, 0.5445], ["Ga", 0.4985, 0.8326, 0.5438], ["Ga", 0.5016, 0.3352, 0.5436], ["Ga", 0.668, 0.6659, 0.5442], ["Ga", 0.8329, 0.0009, 0.5425], ["Ga", 0.667, 0.1677, 0.5435], ["Ga", 0.8343, 0.5013, 0.545], ["Ga", 0.9996, 0.8314, 0.544], ["Ga", 0.0002, 0.3345, 0.5443], ["N", 0.0, 0.5, 0.5302], ["N", 0.1667, 0.8333, 0.5302], ["N", 0.0, 0.0, 0.5302], ["N", 0.1667, 0.3333, 0.5302], ["N", 0.3333, 0.6667, 0.5302], ["N", 0.3333, 0.1667, 0.5302], ["N", 0.5, 0.5, 0.5302], ["N", 0.6667, 0.8333, 0.5302], ["N", 0.5, 0.0, 0.5302], ["N", 0.6667, 0.3333, 0.5302], ["N", 0.8333, 0.6667, 0.5302], ["N", 0.8333, 0.1667, 0.5302], ["Ga", 0.0, 0.5, 0.4884], ["Ga", 0.1667, 0.8333, 0.4884], ["Ga", 0.0, 0.0, 0.4884], ["Ga", 0.1667, 0.3333, 0.4884], ["Ga", 0.3333, 0.6667, 0.4884], ["Ga", 0.3333, 0.1667, 0.4884], ["Ga", 0.5, 0.5, 0.4884], ["Ga", 0.6667, 0.8333, 0.4884], ["Ga", 0.5, 0.0, 0.4884], ["Ga", 0.6667, 0.3333, 0.4884], ["Ga", 0.8333, 0.6667, 0.4884], ["Ga", 0.8333, 0.1667, 0.4884], ["N", 0.1667, 0.6667, 0.4747], ["N", 0.3333, 1.0, 0.4747], ["N", 0.1667, 0.1667, 0.4747], ["N", 0.3333, 0.5, 0.4747], ["N", 0.5, 0.8333, 0.4747], ["N", 0.5, 0.3333, 0.4747], ["N", 0.6667, 0.6667, 0.4747], ["N", 0.8333, 1.0, 0.4747], ["N", 0.6667, 0.1667, 0.4747], ["N", 0.8333, 0.5, 0.4747], ["N", 0.0, 0.8333, 0.4747], ["N", 1.0, 0.3333, 0.4747], ["Ga", 0.1667, 0.6667, 0.4329], ["Ga", 0.3333, 1.0, 0.4329], ["Ga", 0.1667, 0.1667, 0.4329], ["Ga", 0.3333, 0.5, 0.4329], ["Ga", 0.5, 0.8333, 0.4329], ["Ga", 0.5, 0.3333, 0.4329], ["Ga", 0.6667, 0.6667, 0.4329], ["Ga", 0.8333, 1.0, 0.4329], ["Ga", 0.6667, 0.1667, 0.4329], ["Ga", 0.8333, 0.5, 0.4329], ["Ga", 0.0, 0.8333, 0.4329], ["Ga", 1.0, 0.3333, 0.4329], ["N", 0.0, 0.5, 0.4192], ["N", 0.1667, 0.8333, 0.4192], ["N", 0.0, 0.0, 0.4192], ["N", 0.1667, 0.3333, 0.4192], ["N", 0.3333, 0.6667, 0.4192], ["N", 0.3333, 0.1667, 0.4192], ["N", 0.5, 0.5, 0.4192], ["N", 0.6667, 0.8333, 0.4192], ["N", 0.5, 0.0, 0.4192], ["N", 0.6667, 0.3333, 0.4192], ["N", 0.8333, 0.6667, 0.4192], ["N", 0.8333, 0.1667, 0.4192], ["Ga", 0.0, 0.5, 0.3774], ["Ga", 0.1667, 0.8333, 0.3774], ["Ga", 0.0, 0.0, 0.3774], ["Ga", 0.1667, 0.3333, 0.3774], ["Ga", 0.3333, 0.6667, 0.3774], ["Ga", 0.3333, 0.1667, 0.3774], ["Ga", 0.5, 0.5, 0.3774], ["Ga", 0.6667, 0.8333, 0.3774], ["Ga", 0.5, 0.0, 0.3774], ["Ga", 0.6667, 0.3333, 0.3774], ["Ga", 0.8333, 0.6667, 0.3774], ["Ga", 0.8333, 0.1667, 0.3774], ["N", 0.1667, 0.6667, 0.3637], ["N", 0.3333, 1.0, 0.3637], ["N", 0.1667, 0.1667, 0.3637], ["N", 0.3333, 0.5, 0.3637], ["N", 0.5, 0.8333, 0.3637], ["N", 0.5, 0.3333, 0.3637], ["N", 0.6667, 0.6667, 0.3637], ["N", 0.8333, 1.0, 0.3637], ["N", 0.6667, 0.1667, 0.3637], ["N", 0.8333, 0.5, 0.3637], ["N", 0.0, 0.8333, 0.3637], ["N", 1.0, 0.3333, 0.3637], ["H", 0.3333, 1.0, 0.3419], ["H", 0.1667, 0.1667, 0.3419], ["H", 0.3333, 0.5, 0.3419], ["H", 0.5, 0.8333, 0.3419], ["H", 0.6667, 0.6667, 0.3419], ["H", 0.6667, 0.1667, 0.3419], ["H", 0.8333, 0.5, 0.3419], ["H", 0.0, 0.8333, 0.3419], ["H", 1.0, 0.3333, 0.3419], ["Ga", 0.002, 0.4948, 0.9993], ["Ga", 0.1653, 0.8312, 0.0015], ["Ga", 0.9991, 0.9953, 0.9989], ["Ga", 0.1648, 0.3271, 0.003], ["Ga", 0.3265, 0.6611, 0.9992], ["Ga", 0.3354, 0.1683, 1.0], ["Ga", 0.497, 0.5013, 0.0003], ["Ga", 0.669, 0.8284, 0.9982], ["Ga", 0.5005, 0.9967, 0.9997], ["Ga", 0.6702, 0.331, 0.9995], ["Ga", 0.8333, 0.6613, 0.998], ["Ga", 0.8349, 0.1636, 0.9996], ["N", 0.1644, 0.664, 0.0143], ["N", 0.3354, 0.9997, 0.0136], ["N", 0.1654, 0.1594, 0.0141], ["N", 0.3284, 0.4972, 0.0144], ["N", 0.5, 0.8279, 0.0122], ["N", 0.5036, 0.3341, 0.0135], ["N", 0.6698, 0.6651, 0.0132], ["N", 0.8331, 0.9967, 0.0128], ["N", 0.6688, 0.163, 0.013], ["N", 0.8359, 0.4979, 0.0129], ["N", 0.9962, 0.8304, 0.0132], ["N", 0.9971, 0.3282, 0.0145], ["Ga", 0.1664, 0.666, 0.0554], ["Ga", 0.334, 0.0003, 0.0552], ["Ga", 0.1663, 0.1649, 0.0556], ["Ga", 0.3329, 0.5003, 0.0557], ["Ga", 0.5, 0.8322, 0.0545], ["Ga", 0.5008, 0.3337, 0.0551], ["Ga", 0.6676, 0.6667, 0.0548], ["Ga", 0.8331, 0.9993, 0.0548], ["Ga", 0.667, 0.1663, 0.055], ["Ga", 0.8338, 0.5002, 0.0547], ["Ga", 0.9987, 0.8329, 0.055], ["Ga", 0.999, 0.3329, 0.0557], ["N", 0.0, 0.5, 0.0691], ["N", 0.1667, 0.8333, 0.0691], ["N", 0.0, 0.0, 0.0691], ["N", 0.1667, 0.3333, 0.0691], ["N", 0.3333, 0.6667, 0.0691], ["N", 0.3333, 0.1667, 0.0691], ["N", 0.5, 0.5, 0.0691], ["N", 0.6667, 0.8333, 0.0691], ["N", 0.5, 0.0, 0.0691], ["N", 0.6667, 0.3333, 0.0691], ["N", 0.8333, 0.6667, 0.0691], ["N", 0.8333, 0.1667, 0.0691], ["Ga", 0.0, 0.5, 0.1109], ["Ga", 0.1667, 0.8333, 0.1109], ["Ga", 0.0, 0.0, 0.1109], ["Ga", 0.1667, 0.3333, 0.1109], ["Ga", 0.3333, 0.6667, 0.1109], ["Ga", 0.3333, 0.1667, 0.1109], ["Ga", 0.5, 0.5, 0.1109], ["Ga", 0.6667, 0.8333, 0.1109], ["Ga", 0.5, 0.0, 0.1109], ["Ga", 0.6667, 0.3333, 0.1109], ["Ga", 0.8333, 0.6667, 0.1109], ["Ga", 0.8333, 0.1667, 0.1109], ["N", 0.1667, 0.6667, 0.1246], ["N", 0.3333, 1.0, 0.1246], ["N", 0.1667, 0.1667, 0.1246], ["N", 0.3333, 0.5, 0.1246], ["N", 0.5, 0.8333, 0.1246], ["N", 0.5, 0.3333, 0.1246], ["N", 0.6667, 0.6667, 0.1246], ["N", 0.8333, 1.0, 0.1246], ["N", 0.6667, 0.1667, 0.1246], ["N", 0.8333, 0.5, 0.1246], ["N", 0.0, 0.8333, 0.1246], ["N", 1.0, 0.3333, 0.1246], ["Ga", 0.1667, 0.6667, 0.1664], ["Ga", 0.3333, 1.0, 0.1664], ["Ga", 0.1667, 0.1667, 0.1664], ["Ga", 0.3333, 0.5, 0.1664], ["Ga", 0.5, 0.8333, 0.1664], ["Ga", 0.5, 0.3333, 0.1664], ["Ga", 0.6667, 0.6667, 0.1664], ["Ga", 0.8333, 1.0, 0.1664], ["Ga", 0.6667, 0.1667, 0.1664], ["Ga", 0.8333, 0.5, 0.1664], ["Ga", 0.0, 0.8333, 0.1664], ["Ga", 1.0, 0.3333, 0.1664], ["N", 0.0, 0.5, 0.1801], ["N", 0.1667, 0.8333, 0.1801], ["N", 0.0, 0.0, 0.1801], ["N", 0.1667, 0.3333, 0.1801], ["N", 0.3333, 0.6667, 0.1801], ["N", 0.3333, 0.1667, 0.1801], ["N", 0.5, 0.5, 0.1801], ["N", 0.6667, 0.8333, 0.1801], ["N", 0.5, 0.0, 0.1801], ["N", 0.6667, 0.3333, 0.1801], ["N", 0.8333, 0.6667, 0.1801], ["N", 0.8333, 0.1667, 0.1801], ["Ga", 0.0, 0.5, 0.2219], ["Ga", 0.1667, 0.8333, 0.2219], ["Ga", 0.0, 0.0, 0.2219], ["Ga", 0.1667, 0.3333, 0.2219], ["Ga", 0.3333, 0.6667, 0.2219], ["Ga", 0.3333, 0.1667, 0.2219], ["Ga", 0.5, 0.5, 0.2219], ["Ga", 0.6667, 0.8333, 0.2219], ["Ga", 0.5, 0.0, 0.2219], ["Ga", 0.6667, 0.3333, 0.2219], ["Ga", 0.8333, 0.6667, 0.2219], ["Ga", 0.8333, 0.1667, 0.2219], ["N", 0.1667, 0.6667, 0.2356], ["N", 0.3333, 1.0, 0.2356], ["N", 0.1667, 0.1667, 0.2356], ["N", 0.3333, 0.5, 0.2356], ["N", 0.5, 0.8333, 0.2356], ["N", 0.5, 0.3333, 0.2356], ["N", 0.6667, 0.6667, 0.2356], ["N", 0.8333, 1.0, 0.2356], ["N", 0.6667, 0.1667, 0.2356], ["N", 0.8333, 0.5, 0.2356], ["N", 0.0, 0.8333, 0.2356], ["N", 1.0, 0.3333, 0.2356], ["H", 0.3333, 1.0, 0.2574], ["H", 0.1667, 0.1667, 0.2574], ["H", 0.3333, 0.5, 0.2574], ["H", 0.5, 0.8333, 0.2574], ["H", 0.6667, 0.6667, 0.2574], ["H", 0.6667, 0.1667, 0.2574], ["H", 0.8333, 0.5, 0.2574], ["H", 0.0, 0.8333, 0.2574], ["H", 1.0, 0.3333, 0.2574], ["O", 0.6888, 0.1815, 0.8745], ["Ho", 0.4529, 0.147, 0.8702], ["Si", 0.0001, 0.1584, 0.9479], ["O", 0.6232, 0.8371, 0.8182], ["Ho", 0.5277, 0.3699, 0.9407], ["O", 0.6211, 0.544, 0.9076], ["O", 0.4814, 0.5064, 0.9624], ["Ho", 0.1712, 0.6724, 0.777], ["O", 0.6942, 0.8528, 0.6355], ["O", 0.3382, 0.7597, 0.7034], ["O", 0.983, 0.459, 0.7567], ["O", 0.1039, 0.7993, 0.757], ["Ho", 0.0411, 0.8356, 0.8127], ["O", 0.3085, 0.655, 0.9598], ["Si", 0.3542, 0.4022, 0.8456], ["O", 0.9863, 0.2563, 0.7261], ["O", 0.9664, 0.9378, 0.7848], ["Ho", 0.6394, 0.9492, 0.8673], ["O", 0.8923, 0.8812, 0.7288], ["O", 0.0045, 0.5051, 0.6415], ["O", 0.225, 0.8114, 0.9094], ["O", 0.9842, 0.0083, 0.9577], ["Ho", 0.5585, 0.1904, 0.7283], ["Si", 0.7259, 0.2302, 0.8416], ["O", 0.6765, 0.4824, 0.7876], ["O", 0.3981, 0.7796, 0.7614], ["Si", 0.8461, 0.8759, 0.7617], ["Ho", 0.3225, 0.8827, 0.6676], ["O", 0.6643, 0.3141, 0.641], ["O", 0.0184, 0.4875, 0.6992], ["O", 0.5995, 0.2594, 0.831], ["Ho", 0.1036, 0.1416, 0.8737], ["O", 0.5717, 0.9807, 0.7277], ["O", 0.5021, 0.1895, 0.9135], ["O", 0.353, 0.9681, 0.7366], ["O", 0.6097, 0.7199, 0.7069], ["Si", 0.4097, 0.8556, 0.731], ["O", 0.8782, 0.3664, 0.8355], ["O", 0.9798, 0.7862, 0.9016], ["O", 0.7044, 0.5349, 0.6941], ["O", 0.161, 0.8741, 0.6408], ["Ho", 0.0339, 0.6575, 0.936], ["O", 0.0448, 0.2064, 0.9152], ["O", 0.6106, 0.1866, 0.7736], ["O", 0.3859, 0.5707, 0.9087], ["O", 0.0728, 0.519, 0.9007], ["O", 0.4875, 0.5515, 0.8585], ["Ho", 0.5934, 0.9727, 0.7856], ["Ho", 0.4913, 0.2892, 0.7902], ["O", 0.85, 0.9695, 0.6776], ["Ho", 0.3158, 0.3178, 0.6603], ["O", 0.5631, 0.9656, 0.9082], ["Ho", 0.0876, 0.5027, 0.8564], ["Ho", 0.3287, 0.0027, 0.9383], ["O", 0.4285, 0.9425, 0.8531], ["O", 0.022, 0.4892, 0.9605], ["O", 0.8696, 0.0397, 0.8667], ["Si", 0.5167, 0.1739, 0.6497], ["Ho", 0.4943, 0.7879, 0.9355], ["O", 0.1533, 0.8753, 0.7013], ["Ho", 0.7361, 0.9371, 0.7156], ["Ho", 0.8395, 0.4737, 0.6717], ["O", 0.183, 0.3708, 0.6387], ["Ho", 0.623, 0.5594, 0.7335], ["O", 0.5045, 0.9943, 0.9598], ["Ho", 0.8341, 0.4259, 0.7919], ["Ho", 0.0324, 0.9214, 0.672], ["O", 0.7714, 0.976, 0.7641], ["Ho", 0.1649, 0.2319, 0.7219], ["Si", 0.8342, 0.0019, 0.6449], ["O", 0.8486, 0.6609, 0.9579], ["O", 0.4075, 0.4155, 0.8126], ["Si", 0.1372, 0.8557, 0.8885], ["O", 0.8259, 0.1382, 0.6371], ["O", 0.1933, 0.073, 0.7429], ["O", 0.7125, 0.7194, 0.7683], ["O", 0.2861, 0.4204, 0.696], ["O", 0.1458, 0.8005, 0.8558], ["O", 0.4984, 0.506, 0.6393], ["Ho", 0.6311, 0.6441, 0.8131], ["O", 0.674, 0.3207, 0.96], ["O", 0.4812, 0.1367, 0.6827], ["Si", 0.1851, 0.929, 0.7348], ["O", 0.3467, 0.1799, 0.9609], ["O", 0.1964, 0.3762, 0.8525], ["O", 0.2681, 0.6677, 0.8344], ["O", 0.8418, 0.6737, 0.6439], ["O", 0.6767, 0.8227, 0.9583], ["Si", 0.5281, 0.6016, 0.8924], ["Ho", 0.6762, 0.1602, 0.9305], ["O", 0.8298, 0.7652, 0.8291], ["O", 0.0069, 0.6125, 0.8072], ["O", 0.3875, 0.1877, 0.6358], ["O", 0.6313, 0.7714, 0.8949], ["O", 0.4846, 0.3341, 0.7436], ["O", 0.5, 0.0277, 0.637], ["O", 0.7209, 0.1021, 0.823], ["O", 0.9759, 0.0052, 0.6331], ["O", 0.1309, 0.2923, 0.9642], ["O", 0.7781, 0.3195, 0.7161], ["Ho", 0.7987, 0.7732, 0.9282], ["O", 0.2204, 0.0263, 0.89], ["Si", 0.9426, 0.3753, 0.7255], ["Ho", 0.1902, 0.5274, 0.6696], ["Ho", 0.6568, 0.664, 0.6649], ["O", 0.2708, 0.872, 0.8063], ["O", 0.8539, 0.1578, 0.9579], ["O", 0.3532, 0.2728, 0.862], ["Si", 0.2902, 0.8222, 0.8377], ["Ho", 0.1825, 0.4672, 0.9335], ["O", 0.1609, 0.1324, 0.683], ["Ho", 0.8672, 0.9813, 0.8231], ["O", 0.3217, 0.7095, 0.6417], ["O", 0.1616, 0.8365, 0.9628], ["O", 0.0779, 0.0249, 0.8359]]}, "definitions": "The barrier for holes is the channel's valence edge less the insulator's, and that for electrons is the insulator's conduction edge less the channel's. By our own rule, the glass's valence edge passes over one filled level for every 20 anions, which in oxides usually puts it 0.2 to 0.7 eV under the highest, and with nitrogen can put it further. Its conduction edge passes over up to as many empty levels that are spread over fewer than ten atoms.", "run_times": ["r²SCAN and HSE06 on the channel's crystal in our DFT code (4 atoms): 11 s on 16 vCPUs (Intel Xeon).", "melt, quench and vibrations of the glass with PET-MAD, 6 runs (106 atoms): 1,112 to 1,254 s each on 4 vCPUs (Intel Xeon).", "r²SCAN relaxation of the glass in our DFT code, 6 runs (106 atoms): 149 to 570 s each on 16 vCPUs (Intel Xeon).", "levels of the glass in our DFT code, once with HSE06 and twice with dielectric-dependent PBE0, 6 runs (106 atoms): 219 to 555 s each on 16 vCPUs (AMD EPYC, Intel Xeon).", "melt and quench of the insulator on the channel with PET-MAD, 10 runs (283 atoms): 516 to 6,582 s each on 16 vCPUs (AMD EPYC, Intel Xeon).", "r²SCAN relaxation of the stack in our DFT code, 10 runs (373 atoms): 454 to 994 s each on 16 vCPUs (Intel Xeon)."]}